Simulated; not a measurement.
{"material": "amorphous Sn₆₉Ga₃₁ oxide", "nominal_atomic_percent": {"Ga": 10.9, "O": 64.85, "Sn": 24.25}, "how_its_cells_were_made": "The learned potential PET-MAD-S 1.6 cooled 6 melts of about 99 atoms (starting temperature 3200 to 3700 K) at 71 to 82 K/ps, with its pressure corrected to DFT's, to 45% of their starting temperature, and then to 300 K in a few ps. VASP, in r²SCAN+rVV10 without spin, then relaxed each glass's atoms and volume at 0 K. Springs kept the hot anions from pairing. So fast a quench leaves more disorder than a real glass has, and the composition may really crystallise or unmix.", "cell": "Number 4 of 6. One cell's values scatter about the glass's.", "atoms_in_the_cell": {"Ga": 12, "O": 66, "Sn": 24}, "structure": {"method": "A learned potential's quench, last relaxed in r²SCAN+rVV10 by our DFT code.", "cubic_cell_side_angstrom": 10.849, "positions_angstrom": {"Ga": [[5.98, 9.6, 4.52], [8.84, 6.68, 0.59], [3.08, 1.54, 0.36], [1.67, 9.57, 3.52], [1.93, 1.64, 3.25], [7.26, 1.31, 6.77], [5.73, 3.63, 7.61], [8.47, 2.58, 10.5], [7.64, 4.18, 2.23], [5.47, 0.89, 9.58], [8.86, 7.62, 4.01], [0.17, 10.46, 1.09]], "O": [[8.67, 2.61, 7.19], [1.71, 3.91, 10.8], [6.72, 2.88, 5.62], [5.11, 5.82, 5.34], [5.24, 7.41, 8.19], [3.8, 2.16, 9.63], [10.44, 6.58, 3.78], [1.62, 0.47, 0.09], [7.47, 6.51, 10.26], [9.7, 3.75, 9.54], [0.39, 1.5, 6.49], [4.7, 0.6, 0.47], [2.98, 10.78, 2.98], [8.39, 10.75, 7.24], [10.51, 1.13, 9.04], [8.97, 0.87, 4.59], [4.73, 8.59, 3.43], [5.22, 4.59, 9.07], [2.98, 7.38, 6.37], [3.51, 5.32, 3.41], [4.98, 7.04, 10.67], [2.09, 7.76, 3.66], [8.85, 4.24, 3.96], [9.73, 8.77, 5.31], [0.1, 6.66, 7.75], [8.12, 9.15, 10.27], [5.56, 8.42, 5.89], [7.66, 1.02, 9.94], [4.94, 3.09, 3.55], [7.67, 2.34, 2.68], [9.87, 2.53, 1.0], [6.07, 9.06, 0.87], [2.76, 2.53, 1.9], [10.56, 9.59, 7.71], [6.41, 5.48, 2.03], [5.39, 9.94, 8.88], [8.8, 7.83, 2.0], [9.07, 5.02, 1.39], [10.62, 9.65, 10.31], [4.18, 4.36, 0.38], [0.51, 0.6, 2.63], [2.56, 8.78, 8.84], [3.72, 10.21, 5.95], [6.0, 1.84, 8.03], [10.71, 6.52, 0.3], [1.9, 4.99, 5.34], [2.72, 6.0, 8.98], [10.28, 4.42, 6.26], [0.33, 2.75, 3.76], [7.05, 4.94, 7.24], [4.03, 3.72, 6.9], [3.01, 9.04, 0.72], [6.02, 10.82, 2.86], [9.13, 0.04, 1.61], [7.56, 8.95, 3.78], [0.86, 4.88, 2.34], [2.53, 0.54, 8.09], [7.8, 7.86, 7.84], [0.46, 8.99, 2.2], [2.79, 2.15, 4.85], [7.08, 3.53, 0.31], [1.09, 10.37, 5.09], [6.26, 0.38, 5.42], [2.41, 6.48, 1.08], [8.24, 6.55, 5.53], [1.51, 3.91, 8.02]], "Sn": [[2.32, 0.76, 6.17], [9.03, 10.55, 9.19], [9.63, 1.68, 2.88], [3.81, 7.13, 4.46], [7.71, 9.55, 1.82], [10.06, 10.73, 5.91], [4.11, 8.96, 7.42], [0.07, 4.64, 4.31], [1.22, 10.42, 9.14], [2.8, 4.55, 1.71], [6.41, 8.24, 9.72], [9.59, 7.81, 7.04], [3.89, 4.01, 4.95], [6.25, 1.72, 3.93], [4.44, 9.88, 1.79], [6.46, 6.79, 6.65], [5.97, 5.21, 0.07], [1.78, 5.85, 7.17], [10.58, 2.87, 7.86], [3.1, 7.5, 10.35], [3.22, 4.04, 9.32], [0.77, 7.03, 2.14], [8.3, 4.17, 5.88], [10.69, 4.35, 0.4]]}}, "density": {"method": "The volume that VASP's r²SCAN+rVV10 gave after the learned potential's quench.", "known_error": "It was 4% from the measured density (root mean square) in 45 oxide glasses and dense films.", "g_per_cm3": 6.17}, "thermal_conductivity": {"method": "Calculated by the harmonic theory of Allen and Feldman, in r²SCAN+rVV10 without spin, by our plane-wave PAW DFT code. That relaxed the cell's atoms again at its volume, to 0.003 eV/Å, and found its force constants by perturbation theory, at 500 eV and Γ. They were interpolated to 4×4×4 wavevectors, with the long-ranged forces of the Born charges. A mode's diffusivity sums its couplings to the others by the heat flux, and we gave that sum's delta function a Gaussian's standard deviation of 1.1 meV, which is four spacings of the lower half of the modes. The modes have Bose–Einstein statistics, and the structure is frozen at every temperature. Anharmonicity, the long free paths of sound waves, any electrons' heat and a film's interfaces are left out.", "known_error": "It usually reads low, and it failed its check on films. For about 55 bulk oxide glasses at room temperature, it gave a median 0.8 of the measured value, and 0.65 to 1.1 for eight in ten. About a quarter of those were measured as diffusivities, which we multiplied by our own heat capacities. For 19 oxide and nitride films the median was 0.8 too, but that range was 0.5 to 1.6, and it predicted the changes between one laboratory's films no better than assuming none. In–Zn and In–Ga–Zn oxides read 0.45 to 0.75, and no oxide of Hf or Zr could be checked. Other temperatures are nearly unchecked, and the cold values can be much lower still, as Si₃N₄'s was at 100 K.", "at_300_k_w_per_m_k": 0.816, "along_x_y_and_z_at_300_k_w_per_m_k": [0.77, 0.84, 0.84], "by_temperature_w_per_m_k": {"100 K": 0.439, "150 K": 0.588, "200 K": 0.692, "250 K": 0.765, "300 K": 0.816, "400 K": 0.881, "500 K": 0.917, "600 K": 0.938}}, "dielectric_response": {"method": "Perturbation theory in r²SCAN+rVV10 by our DFT code, on a shifted 2×2×2 mesh, with the ions' part from the harmonic modes at Γ. One soft mode can dominate that part in a cell.", "known_error": "These weren't themselves checked against measurements. In 356 oxide cells both constants were a median 2% above those of a method in VASP, whose static constant erred by about 25% against measured oxides. That one was 1.6 to 1.8 times too high for five of nine films with much La or Zr, and only 0.4 to 0.6 of the four highest measured constants, those of Nb₂O₅, SrTa₂O₆, LaLuO₃ and a bismuth borate.", "electronic_dielectric_constant": 4.08, "static_dielectric_constant": 15.1, "mean_born_charges_e": {"Ga": 3.08, "O": -2.04, "Sn": 4.08}}, "run_times": ["r²SCAN+rVV10 relaxation, perturbation theory with a field and Allen–Feldman sums in our DFT code (102 atoms): 771 s on 16 vCPUs (AMD EPYC)."]}